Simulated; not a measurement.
{"formula": "BiVO4", "space_group": "I4_1/a", "property": "quasiparticle band gap", "method": {"name": "G₀W₀ from r²SCAN with the DFT code's correction for the incomplete basis, without phonons or spin–orbit coupling, but for the values that name the coupling", "program": "The DFT code, with the basis correction from", "known_error": "In our tests on 28 compounds of Ti, V or Cr, G₀W₀ from r²SCAN with the basis correction and the self-energy's diagonal alone missed 9 measured band gaps by 0.3 eV on average (by 6% in the median) and by 0.9 at worst, and was too wide in 7 and too narrow in 2. It lay from 0.27 eV below to 2.61 eV above the 19 measured optical gaps, which excitons can lower, and differed from them by 32% in the median. Spin–orbit coupling was included in 24 of those tests."}, "notes": ["For the gap with spin–orbit coupling, each band edge is moved as the coupling moves it in r²SCAN.", "Coordinates of k are in the reciprocal axes of the conventional cell."], "values": {"band_gap_eV": 3.31, "gap_type": "indirect", "valence_top_at": "near k = (0.35, 0.32, 0)", "conduction_bottom_at": "near k = (0.5, 0.09, 0)", "least_direct_gap_eV": 3.37, "least_direct_gap_at": "near k = (0.46, 0.11, 0)", "numerical_error_eV": 0.25, "quasiparticle_weight_at_valence_top": 0.75, "quasiparticle_weight_at_conduction_bottom": 0.73, "gap_between_the_same_states_in_r²SCAN_eV": 2.42, "gap_between_the_same_states_with_bare_exchange_eV": 12.4, "band_gap_with_spin_orbit_eV": 3.16, "least_direct_gap_with_spin_orbit_eV": 3.24}, "structure": {"origin_choice": 2, "cell": {"a": 5.121, "c": 11.621}, "sites": [["Bi", "4a", 0, 0.25, 0.125], ["V", "4b", 0, 0.25, 0.625], ["O", "16f", 0.1391, 0.0011, 0.7037]], "relaxed_in": "r²SCAN", "starting_structure": "a measured one from the Crystallography Open Database"}, "ground_state": {"method": "r²SCAN", "program": "dft", "energy_above_hull_meV_per_atom": 0, "band_gap_eV": 2.42, "band_gap_with_spin_orbit_eV": 2.28, "magnetic_order": "none"}, "notes_on_the_results": {"notes": ["On 64 k-points, with the screening and the empty bands cut off at 100 eV, G₀W₀'s gap is an unconverged 3.48 eV between the final edge states. Extrapolating the mesh, from 27 and 64 points, changes that by −0.01 eV. The DFT code's own correction for the incomplete basis, taken from two further runs on that finer mesh, one without it and one with it and with the program's own choice of bands and screening cutoff, changes it by −0.16 eV. An edge lies between the mesh's points, where the correction is interpolated. The numerical error is about ±0.25 eV, mostly from the basis. The basis's share of that error isn't measured for this crystal, but is taken as 40% of the correction, and at least 0.25 eV.", "The compact d levels of V converge very slowly with the basis in GW, so where they form a band edge, the gap rests on the DFT code's correction for that basis, and may be off by a few tenths of an eV. Its accuracy isn't established for V, where the error may be larger.", "As is usual, this G₀W₀ takes only the self-energy's diagonal, and linearises the quasiparticle equation. The weights Z are from the runs without the basis correction.", "The DFT code gives the quasiparticle levels and their correction for the basis, and our own scripts extrapolate them in k-points and interpolate them onto a denser mesh of k-points.", "The remaining notes are on the crystal's structure and ground state.", "The crystal's relaxation began in space group C2/c with 12 atoms in the primitive cell, and ended within 0.03 Å of the higher symmetry of space group I4_1/a."]}, "run_times": {"this_property": ["G₀W₀@r²SCAN quasiparticle energies with their ground state (12 atoms, 3×3×3 k-mesh, 398 bands, 100 eV screening cutoff): 33 s on 4 vCPUs (Intel Xeon).", "G₀W₀@r²SCAN quasiparticle energies with their ground state (12 atoms, 4×4×4 k-mesh, 398 bands, 100 eV screening cutoff): 16 s on 16 vCPUs (AMD EPYC).", "r²SCAN single point with band energies, 2 runs (12 atoms, 75 k-points): 4 s (bands at 12 k-points) and 4 s (bands at 5 k-points) on 4 vCPUs (AMD EPYC 9R45).", "G₀W₀@r²SCAN quasiparticle energies without the basis correction, with their ground state (12 atoms, 4×4×4 k-mesh, 398 bands, 100 eV screening cutoff): 81 s on 4 vCPUs (Intel Xeon).", "G₀W₀@r²SCAN quasiparticle energies with the basis correction, with their ground state (12 atoms, 4×4×4 k-mesh, 283 bands, 100 eV screening cutoff): 1.9 min on 4 vCPUs (Intel Xeon).", "r²SCAN+SOC single point with band energies (12 atoms, 75 k-points, with a search for the band edges over many further k-points): 8 s on 16 vCPUs (AMD EPYC).", "Together these used 22 vCPU-minutes."]}}